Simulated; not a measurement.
{"formula": "MoFe4Pt5", "space_group": "P4/mmm", "property": "magnetocrystalline anisotropy and orbital moments", "method": {"name": "r²SCAN with spin–orbit coupling, in the projected form, by second variation, summed by tetrahedra", "program": "dft", "known_error": "On 20 ferromagnetic metals in our tests, given their measured structures and orders, it had the measured easy direction for 16 and the anisotropy constant within a factor of two for 10, but another order can reverse its sign. r²SCAN has no unique form for spins that can tilt. On 60 random magnets with small cells, in the DFT code but with smearing, older PAW data and coarser k-meshes, the spin–orbit part in its multicollinear form, which we trust less, differed from the projected form's by a median of 21%, and had the other sign for 6. In the projected form, second variation came within 10% of self-consistent runs for 56 of the 58 of those that had both."}, "notes": ["These values belong to the calculated collinear order, which may well not be the real one, and another order would have others.", "In the calculated order, spins are parallel out to 7.72 Å, and opposed in all of the Fe1–Fe1 pairs at 7.82 Å and in none of the Fe1–Fe2 pairs at 7.94 Å. An element's sites are numbered as they come in the structure. The real crystal's pattern can be another.", "With so heavy an element, second variation can be a third off a self-consistent result.", "The anisotropy is for 0 K, and includes the dipolar energy. We haven't tested the orbital moments against measurements.", "The remaining notes are on the crystal's structure and ground state.", "r²SCAN puts the magnetic metals Cr, Fe and Co too low in energy beside many of their compounds, so one that has been made can seem unstable, most of all where that element is among its competing phases.", "r²SCAN can give a metal moments that are too large, or that the real one lacks, and can choose the wrong order."], "caution": "The crystal's structure or ground state is in some doubt; see the notes after the results.", "values": {"anisotropy_constant_MJ_per_m3": 7.72, "anisotropy_energy_meV_per_magnetic_atom": 1.7, "easy_axis": "c", "direction_is_clear_of_the_k_point_error": true, "orbital_moments_μB": {"spins along c": {"Fe1": 0.068, "Fe2": 0.067, "Pt1": 0.074, "Pt2": 0.036, "Pt3": 0.073}, "spins along a": {"Fe1": 0.069, "Fe2": 0.071, "Pt1": 0.086, "Pt2": 0.035, "Pt3": 0.081}}}, "structure": {"cell": {"a": 2.73, "c": 18.994}, "sites": [["Mo", "1a", 0, 0, 0], ["Fe", "2g", 0, 0, 0.2058], ["Fe", "2g", 0, 0, 0.4019], ["Pt", "1d", 0.5, 0.5, 0.5], ["Pt", "2h", 0.5, 0.5, 0.1048], ["Pt", "2h", 0.5, 0.5, 0.3037]], "relaxed_in": "r²SCAN", "starting_structure": "a calculated one from the Alexandria database"}, "ground_state": {"method": "r²SCAN", "program": "dft", "energy_above_hull_meV_per_atom": 9, "magnetic_order": "antiferromagnetic", "kind_of_order_is_decided_in_this_method": false}, "notes_on_the_results": {"notes": ["Spin–orbit coupling is added to the collinear state by second variation. In r²SCAN the spin moments within atomic spheres are Fe1 ±3.29, Fe2 ±3.29, Pt1 ±0.41, Pt2 ±0.22, Pt3 ±0.40 μB. The magnetic atoms are taken to be those of Fe1 and Fe2.", "The easy axis is c. Spins at right angles to it, along a, cost 1.70 meV per magnetic atom more, so K = 7.72 MJ/m³, to within about 0.18 from the k-points and how they are summed.", "In meV per magnetic atom, the energy along a less that along c is made of +1.90 from spin–orbit coupling in second variation with smearing, +0.00 from removing the smearing and −0.19 from the dipolar fields between the atoms (without a sample's shape). Half the change in each element's spin–orbit energy is Mo +0.04, Fe −0.38, Pt +2.03. That splits what two elements cause together equally between them, and would add up to the first part if second order were exact.", "Orbital moments are means over a site's atoms, projected on orthogonalised (Löwdin) atomic orbitals, in second variation, and positive where parallel to the atom's spin.", "The dipolar part is summed over the spin density of the run without spin–orbit coupling. It leaves out each atom's field on itself, taking an atom to be all the points that lie nearest to it.", "In its projected form, r²SCAN sees the spin density only along the direction that is being tested, so a tilt of the spins away from that direction has no exchange field.", "The finest k-mesh has 1,568 points. The directions' energies are summed on it by tetrahedra, which have no smearing but converge more slowly with the k-mesh. The density, the spin and orbital moments and the elements' shares have a Gaussian smearing of 0.1 eV. The PAW data and the cutoff, of 627 eV, are the defaults of the DFT code.", "The remaining notes are on the crystal's structure and ground state.", "The magnetic order is undecided, since the lowest states are too close to rank with confidence."]}, "run_times": {"this_property": ["r²SCAN single point (20 atoms, 196 k-points, spin-polarised): 1.8 min on 8 vCPUs (Intel Xeon).", "NumPy and SciPy, dipolar sum over the spin density: 19 s on 8 vCPUs (Intel Xeon).", "r²SCAN single point with force-theorem magnetic anisotropy, continued from the converged state, 2 runs (20 atoms, 196 k-points, spin-polarised): 5.2 min and 22 min (1,568-point k-mesh for the non-self-consistent bands) on 8 vCPUs (Intel Xeon).", "Together these used 3.9 vCPU-hours."]}}